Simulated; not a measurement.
{"formula": "Ba3Te2", "space_group": "R-3m", "property": "relaxed structure and formation energy", "method": {"name": "r²SCAN+rVV10", "program": "dft", "known_error": "On layered crystals in our tests, it missed measured formation enthalpies by 0.08 eV per atom and volumes by 1.9% on average. Its competing phases and elements may have used any of our builds. Put on one zero, their energies agreed within 0.13 meV per atom in nine of ten, but about one magnetic run in fifty ended in another state."}, "notes": ["A learned potential took the relaxation's first steps, and DFT finished it. No distortion of lower symmetry was looked for, except any that an order of spins or orbitals brings, so the crystal may be unstable against one.", "The values with spin–orbit coupling rest on a further run, with no atom moved and the spins started along c. All the others leave it out.", "The hull is built from a list of measured and predicted phases of these elements, in the same method. Most of those were relaxed by a learned potential and then loosely by DFT, which in a few left the potential's cell as it was.", "The states at the Fermi level are averaged over about 0.1 eV.", "A label such as Ba1 counts that element's sites, in the structure's order.", "The formation energy is relative to bcc Ba and trigonal Te.", "Our list of phases has no other structure of this formula, so none was compared.", "r²SCAN+rVV10 can give a metal moments that are too large, or that the real one lacks, and can choose the wrong order."], "caution": "Some of these results are doubtful; see the notes after them.", "structure": {"cell": {"a": 4.891, "c": 36.532}, "sites": [["Ba", "3a", 0, 0, 0], ["Ba", "6c", 0, 0, 0.2213], ["Te", "6c", 0, 0, 0.3897]], "relaxed_in": "r²SCAN+rVV10", "before_relaxation": {"source": "a calculated one from the Alexandria database", "space_group": "R-3m", "cell": {"a": 4.901, "c": 37.004}, "sites": [["Ba", "3a", 0, 0, 0], ["Ba", "6c", 0, 0, 0.2219], ["Te", "6c", 0, 0, 0.39]]}}, "values": {"formation_energy_eV_per_atom": -1.631, "energy_above_hull_meV_per_atom": 60, "cohesive_energy_eV_per_atom": 3.97, "band_gap_eV": 0.0, "states_at_fermi_level_per_eV_per_atom": 0.37, "unenhanced_sommerfeld_coefficient_mJ_per_K2_per_mol_of_atoms": 0.86, "density_g_per_cm3": 4.39, "volume_Å3_per_atom": 50.46, "magnetic_order": "ferrimagnetic", "kind_of_order_is_decided_in_this_method": false, "net_moment_μB_per_formula_unit": 0.05, "formation_energy_with_spin_orbit_eV_per_atom": -1.627, "band_gap_with_spin_orbit_eV": 0.0, "states_at_fermi_level_with_spin_orbit_per_eV_per_atom": 0.34, "dimensions_of_bonding": 2, "is_polar": false, "nearest_neighbours_Å": {"Ba–Te": 3.48}, "neighbours": {"Ba1": "6 Te at 3.50 Å [BaTe₆ octahedron]", "Ba2": "3 Te at 3.48 Å [BaTe₃, with angles of 89°]", "Te": "6 Ba (3 at 3.48 and 3 at 3.50 Å)"}, "lowest_mixture_of_other_formulas": [{"formula": "BaTe", "space_group": "Fm-3m", "share_of_atoms": 0.8, "formation_energy_eV_per_atom": -2.114, "structure_is_from": "the Materials Project"}, {"formula": "Ba", "share_of_atoms": 0.2}], "energy_above_that_mixture_meV_per_atom": 60}, "notes_on_the_results": {"notes": ["Through its 6 Te, Ba1 shares edges with 12 Ba, and corners with 6 Ba (Ba–Te–Ba 180°). Through its 3 Te, Ba2 shares edges with 3 Ba, and corners with 9 Ba (Ba–Te–Ba 89 to 180°).", "The strongest bonds, judged by their lengths, form layers, and the shortest contact between those is Ba–Ba at 4.89 Å.", "The relaxed crystal is itself among the listed phases, one from Alexandria.", "The magnetic order is undecided, since the states that were compared may fill their orbitals differently."]}, "run_times": {"relaxation_and_ground_state": ["The learned potential PET-MAD, first guess at the structure, which DFT may not use (5 atoms): 13 s on 4 vCPUs (AMD EPYC).", "r²SCAN+rVV10 single point, 8 runs (5 atoms): from 6 s (147 k-points, light settings) to 20 s (147 k-points, spin-polarised, light settings) on 4 vCPUs (AMD EPYC), summing to 91 s.", "r²SCAN+rVV10 single point, 4 runs (10 atoms, spin-polarised, light settings): from 6 s (98 k-points) to 13 s (100 k-points) on 16 vCPUs (AMD EPYC), summing to 43 s.", "r²SCAN+rVV10 relaxation, 5 runs (5 atoms): from 10 s (169 k-points, 6 steps) to 33 s (432 k-points, spin-polarised, 5 steps) on 16 vCPUs, summing to 90 s.", "r²SCAN+rVV10 single point with band energies (5 atoms, 432 k-points, bands at 104 k-points, spin-polarised): 29 s on 16 vCPUs (AMD EPYC).", "r²SCAN+rVV10 single point with density of states (5 atoms, 100 k-points, 800-point k-mesh for the density of states, spin-polarised): 15 s on 16 vCPUs (AMD EPYC).", "r²SCAN+rVV10+SOC single point with density of states (5 atoms, 100 k-points, 800-point k-mesh for the density of states): 38 s on 16 vCPUs (AMD EPYC).", "Together these used 64 vCPU-minutes."]}}